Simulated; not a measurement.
{"title": "SiH₃CH₃(g) → SiH₃* + CH₃*, at neighbouring atoms of two dimers in one row (bare Ge and bare Ge) on otherwise H-covered Si(001)-2×1", "sort": "dissociative adsorption", "process": "epitaxy on Si from the vapour, or its doping, pretreatment or contamination", "equation": "SiH₃CH₃(g) → SiH₃* + CH₃*", "surface": "H-covered Si(001)-2×1: rows of dimers, eight to a cell. Each dangling bond bears H, except at the reacting site. The site is neighbouring atoms of two dimers in one row (Ge and Ge), which are bare. What it costs to uncover a site isn't counted. In the equation, * marks a group on the surface.", "molecules": ["methylsilane"], "series": [{"series": "dissociative adsorption, as the reaction changes (crystal: Si; face: (001)-2×1; cover of the other sites: H; at neighbouring atoms of two dimers in one row (bare Ge and bare Ge))", "what_changes": "the reaction", "here": "SiH₃CH₃(g) → SiH₃* + CH₃*"}, {"series": "dissociative adsorption, as the site's atoms change (reaction: SiH₃CH₃(g) → SiH₃* + CH₃*; crystal: Si; face: (001)-2×1; cover of the other sites: H; site: neighbouring atoms of two dimers in one row)", "what_changes": "the site's atoms", "here": "at neighbouring atoms of two dimers in one row (bare Ge and bare Ge)"}, {"series": "dissociative adsorption, as the site changes (reaction: SiH₃CH₃(g) → SiH₃* + CH₃*; crystal: Si; face: (001)-2×1; cover of the other sites: H; site's atoms: Ge and Ge)", "what_changes": "the site", "here": "at neighbouring atoms of two dimers in one row (bare Ge and bare Ge)"}], "method": {"slab": "The slab has 7 atomic layers, and was built at the bulk's r²SCAN+rVV10 lattice constants. Its lowest two layers are held, as is the underside's ending of H. The top's reconstruction and cover were chosen, and weren't tested against others. For this record DFT relaxed all but the 64 held atoms of the slab's 158 (Ge₂Si₁₁₀H₄₆), in a periodic cell of 15.37 by 15.37 Å at 90° (2.36 nm²) that is 27.5 Å high.", "dft": "Plane-wave PAW DFT in our DFT code, with a cutoff of 510 eV (around which the plane waves fade out), the single k-point (0.25, 0.25), Gaussian smearing of 0.02 eV and a dipole correction. Each gas is one molecule in a box, at the same cutoff. Structures were converged on r²SCAN+rVV10's own forces, to 0.03 eV/Å unless a doubt says otherwise, by our optimiser, in which a learned potential only chooses the next point. Each energy is then a single point with a search for lower electronic states, magnetic ones included. The values in HSE06-D3(BJ), rev-vdW-DF2 and RPBE are such single points on r²SCAN+rVV10's structures, and not those methods' own minima or saddles. RPBE has no dispersion term, so can put a state that dispersion binds, as it does a large adsorbed molecule, far too high.", "search": "Paths were searched with the potential PET-MAD (PET-MAD-S 1.6, learned from r²SCAN without spin), with D3(BJ) added. From 2 choices of reacting atoms it relaxed 110 poses with the bonds half made, tried to climb from 16 of them to saddles, and drove the bonds from 10 other starts, and found 12 paths, repeats included. DFT puts this surface lowest with opposed spins on its two bare atoms, but the potential knows no spin and searched on the closed shell's structure, so a radical's route could have been missed. 3 of the lowest paths were then tried in DFT. The record gives one that runs downhill from the gas if there is one, and otherwise the lowest, preferring those without side reactions. Each saddle has a negative curvature in DFT, and was followed down on both sides. A lower path, or another reaction altogether, may exist. Any barrier between the gas and the path's start wasn't searched for in DFT.", "zero_point_terms": "They are harmonic, from the vibrations of 17 atoms at and around the reacting bonds, with all the others held. Each is for r²SCAN+rVV10's own states, and needn't suit a method whose value is between others."}, "known_errors": ["This sort of step missed our check against measurements. Against 3 measured activation energies of hydrides' and HCl's sticking on Si(001) and Ge(001), with zero-point terms added and the lowest of our mechanisms for each, r²SCAN+rVV10 was off by 0.33 eV on average (98% of their mean size), and too low in each. On the same structures the error was 0.26 eV (77%) in HSE06-D3(BJ), 0.21 eV (62%) in rev-vdW-DF2, 0.19 eV (57%) in RPBE. An apparent activation energy of sticking is only a rough measure of the saddle's energy from the gas.", "In 94 random steps of this kind, a second search with two to four times the tries found a path more than 0.1 eV lower, or one with no barrier, in 6, where barriers averaged 1.0 eV. Six slower ones hadn't ended, and neither search can find a mechanism that wasn't among its routes.", "On our structures, mostly of non-metals, VASP's single points repeated 133 of r²SCAN+rVV10's barriers to 0.008 eV on average (1% of their mean size), and 159 reaction energies to 0.012 eV (1%). A finer k-mesh moved such values by under 0.01 eV on average (under 1%), and by 0.17 eV at most.", "Energies are electronic ones, extrapolated to no smearing, with no zero-point, thermal or entropy terms and no spin–orbit coupling. They hold for this slab and coverage, and the slab's size wasn't varied for this case."], "reacting_bonds": {"site_and_mechanism": "SiH₃ goes to a surface Ge atom and CH₃ to the other", "bonds_to_form": ["Si159–Ge15", "C160–Ge11"], "bonds_to_break": ["Si159–C160"]}, "outcome": "One saddle was found on the path.", "values": [{"quantity": "barrier", "definition": "The energy of the saddle less that of the path's start.", "eV": {"r²SCAN+rVV10": 1.16, "HSE06-D3(BJ)": 1.12, "rev-vdW-DF2": 1.19, "RPBE": 1.26}, "agreement": "The slab's 3 methods with dispersion span 0.07 eV, or 6% of r²SCAN+rVV10's value.", "zero_point_term_to_add_eV": {"r²SCAN+rVV10": -0.02}}, {"quantity": "saddle's energy from the gas", "definition": "The energy of the saddle less that of the reactants apart. It's negative where the saddle lies below the gas's level.", "eV": {"r²SCAN+rVV10": 0.75, "HSE06-D3(BJ)": 0.57, "rev-vdW-DF2": 0.63, "RPBE": 1.34}, "agreement": "The slab's 3 methods with dispersion agree on the sign, and span 0.18 eV, or 24% of r²SCAN+rVV10's value. RPBE, without dispersion, has the same sign as r²SCAN+rVV10.", "zero_point_term_to_add_eV": {"r²SCAN+rVV10": 0.0}}, {"quantity": "reverse barrier", "definition": "The energy of the saddle less that of the path's end.", "eV": {"r²SCAN+rVV10": 2.64, "HSE06-D3(BJ)": 2.66, "rev-vdW-DF2": 2.43, "RPBE": 2.63}, "agreement": "The slab's 3 methods with dispersion span 0.23 eV, or 9% of r²SCAN+rVV10's value.", "zero_point_term_to_add_eV": {"r²SCAN+rVV10": -0.03}}, {"quantity": "largest rise", "definition": "Each method's own largest rise from one state to a later one, between the reactants and the products, among the states that it calculated. In r²SCAN+rVV10 it's from the path's start to the saddle.", "eV": {"r²SCAN+rVV10": 1.16, "HSE06-D3(BJ)": 1.12, "rev-vdW-DF2": 1.19, "RPBE": 1.34}, "agreement": "The slab's 3 methods with dispersion span 0.07 eV, or 6% of r²SCAN+rVV10's value.", "zero_point_term_to_add_eV": {"r²SCAN+rVV10": -0.02}}, {"quantity": "adsorption energy", "definition": "The energy of the path's start less that of the reactants apart. It's negative where the gas binds, before it reacts. Only places near the reacting sites were searched.", "eV": {"r²SCAN+rVV10": -0.41, "HSE06-D3(BJ)": -0.56, "rev-vdW-DF2": -0.56, "RPBE": 0.08}, "agreement": "The slab's 3 methods with dispersion agree on the sign, and span 0.15 eV, or 37% of r²SCAN+rVV10's value. RPBE, without dispersion, has the opposite sign to r²SCAN+rVV10.", "zero_point_term_to_add_eV": {"r²SCAN+rVV10": 0.02}}, {"quantity": "reaction energy", "definition": "The energy of the path's end less that of the reactants apart. It's negative where the step releases energy. The product is the minimum in which this path ends, and may not be the lowest.", "eV": {"r²SCAN+rVV10": -1.89, "HSE06-D3(BJ)": -2.09, "rev-vdW-DF2": -1.8, "RPBE": -1.29}, "agreement": "The slab's 3 methods with dispersion agree on the sign, and span 0.29 eV, or 15% of r²SCAN+rVV10's value. RPBE, without dispersion, has the same sign as r²SCAN+rVV10.", "zero_point_term_to_add_eV": {"r²SCAN+rVV10": 0.03}}], "rate_constants": {"about": "log₁₀ of rates in s⁻¹ over one saddle at one site, by harmonic transition-state theory. Each takes its method's energies, and r²SCAN+rVV10's quantum vibrations of the atoms that the zero-point terms cover, with those under 50 cm⁻¹ raised to that. The spread is that of the methods with dispersion. It isn't the whole error, since tunnelling, other paths, anharmonic motion and the other atoms' entropy are left out. None is given where a barrier is too low for the theory, or from a molecule that the method binds by under 3kT. They haven't been checked against measurements, and aren't rates of growth or etching.", "tables": [{"of": "From the gas over the saddle. It's for a free site and an ideal gas at 1 Torr, and holds while adsorbed molecules mostly desorb again. None is given where they would mostly fill the site.", "rates": [{"celsius": 400, "log10_per_second": {"r²SCAN+rVV10": -4.6, "HSE06-D3(BJ)": -3.2, "rev-vdW-DF2": -3.7, "RPBE": -9.0}, "spread_in_decades": 1.4}, {"celsius": 600, "log10_per_second": {"r²SCAN+rVV10": -3.1, "HSE06-D3(BJ)": -2.1, "rev-vdW-DF2": -2.4, "RPBE": -6.5}, "spread_in_decades": 1.0}, {"celsius": 800, "log10_per_second": {"r²SCAN+rVV10": -2.2, "HSE06-D3(BJ)": -1.3, "rev-vdW-DF2": -1.6, "RPBE": -4.9}, "spread_in_decades": 0.9}, {"celsius": 1000, "log10_per_second": {"r²SCAN+rVV10": -1.5, "HSE06-D3(BJ)": -0.8, "rev-vdW-DF2": -1.0, "RPBE": -3.8}, "spread_in_decades": 0.7}]}, {"of": "From the path's start over the saddle. The molecule can desorb instead, so this doesn't rank gases by how readily they react.", "rates": [{"celsius": 400, "log10_per_second": {"r²SCAN+rVV10": 3.2, "HSE06-D3(BJ)": 3.5, "rev-vdW-DF2": 3.0, "RPBE": null}, "spread_in_decades": 0.5}, {"celsius": 600, "log10_per_second": {"r²SCAN+rVV10": 5.2, "HSE06-D3(BJ)": 5.4, "rev-vdW-DF2": 5.0, "RPBE": null}, "spread_in_decades": 0.4}, {"celsius": 800, "log10_per_second": {"r²SCAN+rVV10": 6.4, "HSE06-D3(BJ)": 6.6, "rev-vdW-DF2": 6.3, "RPBE": null}, "spread_in_decades": 0.3}, {"celsius": 1000, "log10_per_second": {"r²SCAN+rVV10": 7.3, "HSE06-D3(BJ)": 7.4, "rev-vdW-DF2": 7.2, "RPBE": null}, "spread_in_decades": 0.2}]}, {"of": "Backwards from the path's end over the saddle.", "rates": [{"celsius": 400, "log10_per_second": {"r²SCAN+rVV10": -7.6, "HSE06-D3(BJ)": -7.7, "rev-vdW-DF2": -6.0, "RPBE": -7.5}, "spread_in_decades": 1.7}, {"celsius": 600, "log10_per_second": {"r²SCAN+rVV10": -3.1, "HSE06-D3(BJ)": -3.2, "rev-vdW-DF2": -1.9, "RPBE": -3.0}, "spread_in_decades": 1.3}, {"celsius": 800, "log10_per_second": {"r²SCAN+rVV10": -0.3, "HSE06-D3(BJ)": -0.4, "rev-vdW-DF2": 0.7, "RPBE": -0.2}, "spread_in_decades": 1.1}, {"celsius": 1000, "log10_per_second": {"r²SCAN+rVV10": 1.6, "HSE06-D3(BJ)": 1.6, "rev-vdW-DF2": 2.5, "RPBE": 1.7}, "spread_in_decades": 0.9}]}]}, "states": {"about": "All of these are r²SCAN+rVV10's, unless a key names another method. An atom's number is its place in the cell, and a bonded neighbour is any atom within about 1.3 times the sum of the covalent radii, which at a saddle can be a mere contact. Energies count from the surface before the step, with any arriving gas far away. An imaginary wavenumber is from DFT's curvature along a direction that the optimiser's model gave, so its size is a lower limit. Stiff vibrations are the harmonic ones above 1300 cm⁻¹, of the atoms around the reacting bonds alone. Bader's charges are left out where their basins were doubtful, and on a slab with covalent bonds between like atoms, where their signs can mislead. Löwdin's are on another scale, and are too positive by the electrons that their orbitals miss, as their mean shows. Atoms' moments are Hirshfeld's. A slab's gap and edges are those of the whole thin slab at its k-points, surface states and underside included, so they aren't the material's own. Those points omit Γ, so they can overstate even the slab's gap, and serve only to compare states. Where a molecule has no bound empty level, its LUMO is a state of its box. The dipole is the whole cell's, and is positive where its positive end is on top.", "in_order": [{"state": "the surface before the step", "is": "a minimum", "stiff_vibrations_per_cm": [2158, 2161], "bonded_neighbours_Å": {"Ge11": "Si27 2.38, Si23 2.39, Si12 2.46", "Ge15": "Si27 2.38, Si31 2.39, Si16 2.45"}, "loewdin_charges_e": {"Ge11": -0.05, "Ge15": -0.05, "mean of all atoms": 0.04}, "moments_muB": {"cell": 0.0, "Ge15": -0.51, "Ge11": 0.51}, "gap_eV": {"r²SCAN+rVV10": 1.06, "HSE06-D3(BJ)": 1.41}, "band_edges_from_the_vacuum_eV": {"r²SCAN+rVV10": {"highest_filled": -5.12, "lowest_empty": -4.06}, "HSE06-D3(BJ)": {"highest_filled": -5.27, "lowest_empty": -3.87}}, "dipole_e_Å": 0.19}, {"state": "the arriving gas", "is": "a molecule of SiCH₆", "lengths_Å": {"Si159–C160": 1.87}, "stiff_vibrations_per_cm": [1457, 1458, 2216, 2217, 2221, 3039, 3117, 3118], "bonded_neighbours_Å": {"Si159": "H166 1.48, H165 1.48, H164 1.48, C160 1.87", "C160": "H162 1.09, H163 1.09, H161 1.09, Si159 1.87"}, "loewdin_charges_e": {"Si159": 0.74, "C160": -0.77, "mean of all atoms": 0.04}, "homo_lumo_gap_eV": {"r²SCAN+rVV10": 8.06, "HSE06-D3(BJ)": 8.33}}, {"state": "the path's start", "is": "a minimum", "energy_eV": -0.41, "lengths_Å": {"Si159–Ge15": 4.31, "C160–Ge11": 4.01, "Si159–C160": 1.85}, "bonded_neighbours_Å": {"Ge11": "H166 1.90, Si27 2.37, Si23 2.38, Si12 2.45", "Ge15": "Si27 2.44, Si31 2.46, Si16 2.52", "Si159": "H164 1.48, H165 1.48, H166 1.55, C160 1.85", "C160": "H161 1.09, H162 1.09, H163 1.09, Si159 1.85"}, "loewdin_charges_e": {"Ge11": 0.14, "Ge15": -0.25, "Si159": 0.82, "C160": -0.75, "mean of all atoms": 0.04}, "gap_eV": {"r²SCAN+rVV10": 1.26, "HSE06-D3(BJ)": 1.62}, "dipole_e_Å": 0.51, "other_bonds_since_the_reactants": "Ge11–H166 formed"}, {"state": "the saddle", "is": "a saddle", "energy_eV": 0.75, "lengths_Å": {"Si159–Ge15": 2.81, "C160–Ge11": 2.36, "Si159–C160": 2.06}, "angles_deg": {"C160–Si159–Ge15": 143, "Si159–C160–Ge11": 80}, "imaginary_wavenumber_per_cm": 331, "bonded_neighbours_Å": {"Ge11": "C160 2.36, Si23 2.38, Si27 2.41, Si12 2.45, Si159 2.85", "Ge15": "Si31 2.43, Si27 2.45, Si16 2.50, Si159 2.81", "Si159": "H164 1.48, H165 1.49, H166 1.49, C160 2.06, Ge15 2.81, Ge11 2.85", "C160": "H163 1.09, H161 1.09, H162 1.11, Si159 2.06, Ge11 2.36"}, "loewdin_charges_e": {"Ge11": 0.22, "Ge15": -0.22, "Si159": 0.68, "C160": -0.76, "mean of all atoms": 0.04}, "gap_eV": {"r²SCAN+rVV10": 1.55, "HSE06-D3(BJ)": 1.96}, "dipole_e_Å": 0.4}, {"state": "the path's end", "is": "a minimum", "energy_eV": -1.89, "lengths_Å": {"Si159–Ge15": 2.38, "C160–Ge11": 1.97, "Si159–C160": 3.97}, "bonded_neighbours_Å": {"Ge11": "C160 1.97, Si23 2.39, Si27 2.39, Si12 2.45", "Ge15": "Si159 2.38, Si27 2.40, Si31 2.40, Si16 2.45", "Si159": "H165 1.49, H164 1.49, H166 1.49, Ge15 2.38", "C160": "H162 1.09, H161 1.09, H163 1.09, Ge11 1.97"}, "loewdin_charges_e": {"Ge11": 0.22, "Ge15": -0.11, "Si159": 0.43, "C160": -0.67, "mean of all atoms": 0.04}, "gap_eV": {"r²SCAN+rVV10": 1.99, "HSE06-D3(BJ)": 2.44}, "dipole_e_Å": 0.31}]}, "structures": {"about": "Positions in Å of the reacting groups and the atoms that hold them, with the vacuum along +z. The slab is periodic in its plane, so two bonded atoms may be printed a cell apart. The minima and saddles are r²SCAN+rVV10's.", "the path's start": "Ge11 8.48 7.76 14.67; Si12 10.91 7.71 14.94; Ge15 8.27 11.55 15.42; Si16 10.75 11.54 15.03; Si23 7.76 5.69 13.74; Si27 7.78 9.83 13.76; Si31 7.81 13.37 13.83; Si159 6.74 7.99 17.29; C160 6.01 6.29 17.47; H161 6.69 5.62 17.99; H162 5.08 6.34 18.04; H163 5.78 5.86 16.49; H164 5.92 8.93 16.50; H165 7.16 8.59 18.58; H166 8.07 7.83 16.53", "the saddle": "Ge11 8.44 7.70 14.79; Si12 10.89 7.69 14.97; Ge15 8.29 11.61 15.33; Si16 10.77 11.54 15.03; Si23 7.77 5.69 13.71; Si27 7.80 9.79 13.76; Si31 7.79 13.43 13.80; Si159 7.66 9.39 16.95; C160 7.56 7.33 16.95; H161 8.37 6.60 16.99; H162 7.39 7.52 18.03; H163 6.64 6.87 16.59; H164 6.35 9.55 16.26; H165 7.46 9.77 18.37; H166 9.12 9.48 16.69", "the path's end": "Ge11 8.38 7.67 15.05; Si12 10.83 7.68 15.00; Ge15 8.39 11.54 15.04; Si16 10.84 11.54 14.99; Si23 7.79 5.75 13.75; Si27 7.79 9.60 13.77; Si31 7.79 13.48 13.76; Si159 7.53 11.57 17.26; C160 7.64 7.62 16.87; H161 7.89 6.67 17.35; H162 8.04 8.43 17.47; H163 6.55 7.72 16.82; H164 6.17 10.98 17.28; H165 7.47 12.96 17.77; H166 8.41 10.77 18.15"}, "run_times": ["relaxations with the learned potential PET-MAD and D3(BJ) (158 atoms): 22 s on 8 vCPUs (Intel Xeon).", "r²SCAN+rVV10 relaxation in our DFT code, with the learned potential PET-MAD choosing the steps, 7 runs (158 to 166 atoms): 63 to 614 s each on 16 vCPUs (AMD EPYC, Intel Xeon).", "r²SCAN+rVV10 single point in our DFT code, with a search for lower electronic states, 10 runs (158 to 166 atoms): 143 to 384 s each on 16 vCPUs (AMD EPYC, Intel Xeon).", "search for the step's paths with the learned potential PET-MAD and D3(BJ) (166 atoms): 2,749 s on 16 vCPUs (AMD EPYC).", "r²SCAN+rVV10 relaxation of a molecule in our DFT code, with the learned potential PET-MAD choosing the steps (8 atoms): 19 s on 8 vCPUs (AMD EPYC).", "r²SCAN+rVV10 single point of a molecule in our DFT code, with a search for lower electronic states (8 atoms): 18 s on 8 vCPUs (AMD EPYC).", "r²SCAN+rVV10 search for saddles and their ends in our DFT code, with the learned potential PET-MAD choosing the steps (166 atoms): 2,878 s on 16 vCPUs (AMD EPYC).", "rev-vdW-DF2 single point of a molecule in our DFT code, with a search for lower electronic states (8 atoms): 14 s on 8 vCPUs (AMD EPYC).", "RPBE single point of a molecule in our DFT code, with a search for lower electronic states (8 atoms): 9 s on 8 vCPUs (AMD EPYC).", "HSE06-D3(BJ) single point of a molecule in our DFT code, with a search for lower electronic states (8 atoms): 14 s on 8 vCPUs (AMD EPYC).", "rev-vdW-DF2 single point in our DFT code, with a search for lower electronic states (158 atoms): 190 s on 16 vCPUs (AMD EPYC).", "RPBE single point in our DFT code, with a search for lower electronic states (158 atoms): 163 s on 16 vCPUs (AMD EPYC).", "HSE06-D3(BJ) single point in our DFT code, with a search for lower electronic states (158 atoms): 21 s on one H200.", "rev-vdW-DF2 single points on 3 structures in our DFT code, with a search for lower electronic states (166 atoms): 355 s on 16 vCPUs (AMD EPYC).", "RPBE single points on 3 structures in our DFT code, with a search for lower electronic states (166 atoms): 283 s on 16 vCPUs (AMD EPYC).", "HSE06-D3(BJ) single points on 3 structures in our DFT code, with a search for lower electronic states (166 atoms): 77 s on one H100.", "r²SCAN+rVV10 force constants by finite differences in our DFT code, 4 runs (158 to 166 atoms): 1,467 to 3,189 s each on 16 vCPUs (AMD EPYC).", "r²SCAN+rVV10 force constants by finite differences in our DFT code (8 atoms): 98 s on 8 vCPUs (AMD EPYC)."]}